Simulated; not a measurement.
{"formula": "C4H11GaN2S2", "space_group": "P2_1/c", "property": "orbital make-up of the electronic states", "method": {"name": "r²SCAN+rVV10, with Löwdin's projections of the states", "program": "our DFT code", "known_error": "In our tests on 61 crystals, our DFT code and VASP agreed within 0.05 eV on a centre and 1 point on a share nine times in ten, but another choice of orbitals often changes a share by 10 to 60% of itself, and typically moves a centre by 0.1 eV, or by 0.3 for an early metal's d and 0.7 for a metal's p."}, "notes": ["Our DFT code projects the states on free atoms' orbitals, made orthogonal by Löwdin's method, and our own script averages over energy, so counts and shares are approximate.", "A shell's centre is the mean energy of the middle 80% of its filled states, over all its element's atoms, and its marks are the means around their 10% and 90% points. Its count includes its share of the bonds, so a formally empty shell has one too.", "Energies are from the valence-band top, and states are counted down to −12 eV, or −17 for Ga 4s. A shell may have gaps between its marks, so its centre is a mean and needn't be a level. Weight in a distant band can pull a mark far out, and the centre too.", "The shares of the highest filled and the lowest empty state are means over any states that are degenerate with them. Those within 0.3 eV can differ, since a flatter band nearby can outweigh that state.", "The rest of the states lies in shells that aren't named, such as most elements' outer s, or in no orbital, as between the atoms.", "The remaining notes are on the crystal's structure and ground state.", "The gap in r²SCAN+rVV10 is typically 20 to 30% too narrow, by our tests."], "caution": "Some of these results are doubtful; see the notes after them.", "values": {"filled_shells": {"N 2p": {"electrons_per_atom": 3.5, "centre_eV": -6.2, "lower_mark_eV": -9.8, "upper_mark_eV": -1.4}, "H 1s": {"electrons_per_atom": 0.6, "centre_eV": -6.09, "lower_mark_eV": -9.9, "upper_mark_eV": -3.3}, "Ga 4s": {"electrons_per_atom": 0.9, "centre_eV": -6.78, "lower_mark_eV": -12.7, "upper_mark_eV": -3.9}, "Ga 4p": {"electrons_per_atom": 1.5, "centre_eV": -4.86, "lower_mark_eV": -11.4, "upper_mark_eV": -1.2}, "C 2p": {"electrons_per_atom": 2.8, "centre_eV": -5.87, "lower_mark_eV": -8.9, "upper_mark_eV": -3.8}, "S 3p": {"electrons_per_atom": 4.8, "centre_eV": -1.37, "lower_mark_eV": -4.2, "upper_mark_eV": -0.2}}, "shares_within_0.3_eV_of_the_valence_band_top_percent": {"S 3p": 93, "N 2p": 3, "C 2p": 1, "H 1s": 1, "the rest": 2}, "shares_within_0.3_eV_of_the_conduction_band_bottom_percent": {"Ga 4s": 38, "S 3p": 31, "H 1s": 7, "Ga 4p": 5, "C 2p": 3, "N 2p": 1, "the rest": 15}, "shares_of_the_highest_filled_state_percent": {"S 3p": 96, "N 2p": 2, "C 2p": 1, "the rest": 1}, "shares_of_the_lowest_empty_state_percent": {"Ga 4s": 36, "S 3p": 28, "H 1s": 10, "Ga 4p": 6, "C 2p": 4, "N 2p": 1, "the rest": 16}}, "structure": {"cell": {"a": 6.015, "b": 15.563, "c": 8.581, "beta": 104.85}, "sites": [["N", "4e", 0.2039, 0.1469, 0.394], ["N", "4e", 0.2161, 0.2051, 0.712], ["H", "4e", 0.0695, 0.6021, 0.0122], ["H", "4e", 0.0761, 0.2082, 0.0262], ["H", "4e", 0.1276, 0.7406, 0.8883], ["H", "4e", 0.1463, 0.6813, 0.1628], ["H", "4e", 0.1737, 0.0994, 0.3084], ["H", "4e", 0.1591, 0.1538, 0.7686], ["H", "4e", 0.2449, 0.2415, 0.2937], ["H", "4e", 0.3256, 0.0538, 0.5782], ["H", "4e", 0.4477, 0.6571, 0.7261], ["H", "4e", 0.4625, 0.6013, 0.0042], ["H", "4e", 0.495, 0.2403, 0.6249], ["Ga", "4e", 0.2511, 0.5029, 0.4977], ["C", "4e", -0.0105, 0.1615, 0.4418], ["C", "4e", 0.027, 0.2305, 0.57], ["C", "4e", 0.3805, 0.1145, 0.5331], ["C", "4e", 0.4307, 0.1811, 0.6658], ["S", "4e", 0.0693, 0.543, 0.6915], ["S", "4e", 0.4766, 0.6009, 0.4154]], "relaxed_in": "r²SCAN+rVV10", "starting_structure": "a measured one from the Crystallography Open Database"}, "ground_state": {"method": "r²SCAN+rVV10", "program": "our DFT code", "energy_above_hull_meV_per_atom": 96, "magnetic_order": "none"}, "notes_on_the_results": {"notes": ["What a shell has below the lowest energy that is counted, as in the 2s bands of N, O and F, is left out, so its count can be short. That limit may run through a band here, so the marks and centres of Ga 4p may depend on it."]}, "run_times": {"this_property": ["Our DFT code, r²SCAN+rVV10 single point with density of states (80 atoms, 45 k-points, 280-point k-mesh for the density of states): 3.1 min on 16 vCPUs (AMD EPYC)."]}}